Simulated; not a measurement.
{"formula": "GdPaTe4", "space_group": "Imm2", "property": "Mössbauer parameters", "of": {"nucleus": "155Gd"}, "method": {"name": "r²SCAN+rVV10", "program": "dft", "known_error": "In our tests its isomer shifts missed 17 measured ones by 0.02 mm/s on average, of a range of 0.7."}, "notes": ["The parameters are for atoms at rest. Velocities are for the γ ray of 86.5 keV. The coupling is eQVzz, for the ground level's tabulated quadrupole moment Q of +1270 mb (Stone, IAEA, INDC(NDS)-0833, 2021).", "The isomer shift is against a source in SmPd₃, from the density at the nucleus by a straight line that is fitted to the measured shifts of 17 sites. Thirteen of those sites are in closely related silicides, and none is in an oxide. In our tests on three metals, Vzz was 0.4 to 1.6 times the measured one.", "Spin–orbit coupling is left out, which can move the gradients at and beside Gd, Pa and Te. In our tests it moved some heavy elements' by next to nothing, and Bi's in Bi₂Se₃ by over half.", "The gradients are those of the magnetic state, whose order, uneven filling of the orbitals or slight distortion can give a site a gradient or an asymmetry that the structure's symmetry forbids.", "The remaining notes are on the crystal's structure and ground state.", "Few compounds of Pa have been made, so a missing competing phase is likelier than usual.", "A partly filled 5f shell has several states in r²SCAN, and a calculation can end in one that is up to 0.1 eV per atom above the lowest, with another gap and another ranking of the magnetic orders. In our tests, r²SCAN's volumes for metals with moments on uranium, plutonium or americium ran from 6% too small to 15% too large.", "The ground state's moments on protactinium are the spins alone, without the orbital moments that spin–orbit coupling brings. The real moments on protactinium, and their order, may be quite different, and in many such metals they vanish.", "DFT can miss strong correlation in the 5f bands of protactinium, so the real states at the Fermi level may be quite different.", "r²SCAN+rVV10 can give a metal moments that are too large, or that the real one lacks, and can choose the wrong order."], "caution": "The crystal's structure or ground state is in some doubt; see the notes after the results.", "structure": {"cell": {"a": 4.173, "b": 6.144, "c": 14.228}, "sites": [["Gd", "2a", 0, 0, 0], ["Pa", "2a", 0, 0, 0.2738], ["Te", "2b", 0, 0.5, 0.3402], ["Te", "2b", 0, 0.5, 0.9328], ["Te", "4d", 0, 0.2518, 0.6397]], "relaxed_in": "r²SCAN+rVV10", "starting_structure": "a guess, made by putting other elements into another crystal's structure, and relaxing or resizing it with learned potentials"}, "values": {"sites": {"Gd": {"isomer_shift_mm_per_s": 0.61, "quadrupole_coupling_mm_per_s": 2.07, "Vzz_1e21_V_per_m2": 4.7, "asymmetry": 0.77, "Vzz_axis": "along b"}}}, "ground_state": {"method": "r²SCAN+rVV10", "program": "dft", "energy_above_hull_meV_per_atom": 0, "magnetic_order": "ferromagnetic", "kind_of_order_is_decided_in_this_method": false}, "notes_on_the_results": {"notes": ["No hyperfine field is given, since in our tests at Eu and Gd its contact part was 3 to 8 times the whole measured field.", "The remaining notes are on the crystal's structure and ground state.", "The magnetic order is undecided, since the lowest states are too close to rank with confidence."]}, "run_times": {"this_property": ["r²SCAN+rVV10 single point with electric field gradients, 2 runs (6 atoms, spin-polarised): 4.6 min (1,125 k-points) and 7.5 min (2,560 k-points) on 16 vCPUs (Intel Xeon)."]}}